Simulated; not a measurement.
{"material": "amorphous Al₅₂Si₄₈ oxynitride with 24% N", "family": "silicate glasses and oxynitrides", "design": {"base": "Si", "second": "Al", "second_percent": 52, "third": null, "third_percent": 0, "fourth": null, "fourth_percent": 0, "nitrogen": 24}, "nominal_atomic_percent": {"Al": 20.36, "N": 14.6, "O": 46.24, "Si": 18.8}, "method": "The learned potential PET-MAD-S 1.6 cooled 6 melts of about 102 atoms (starting temperature 3600 to 4200 K) at 79 to 93 K/ps, with its pressure corrected to DFT's, to 45% of their starting temperature, and then to 300 K in a few ps. r²SCAN+rVV10 then relaxed each glass's atoms and volume at 0 K. Springs kept the hot anions from pairing. So fast a quench leaves more disorder than a real glass has, and the composition may really crystallise or unmix. VASP then calculated the cells in r²SCAN+rVV10 at one k-point, without spin. A cell counts as relaxed if no force is over 0.15 eV/Å. A learned potential proposes how the ions follow a strain or a field, and directions in which it slides are pinned. That can leave one cell's modulus a fifth too high. The moduli are Voigt's averages, an upper bound. Neighbours are counted within 1.32 times the cation's usual distance to its three nearest anions, and their means are over the cations. The mean bond length averages each kind of bond's median. The formation energy is from the elements' crystals and molecules, whose runs had their own cutoff and k-meshes, with no correction. The electrons' responses are plain r²SCAN's. The spectrum is of independent electrons on a finer mesh, with the empty bands raised by HSE06's shift. Tauc's line is fitted where α is 30,000 to 200,000 per cm, and no gap is given where it ends well below the cells' lowest transitions. The index is at 633 nm, from ε∞ in a finite field, with that spectrum's dispersion.", "check_against_measurements": {"summary": "Against measurements on dense films and bulk glasses of oxides and oxynitrides, this method's mean error, and its root-mean-square error in a change, were: density 1% low and 5% (45 cases); Young's modulus 18% low and 21% (29 cases); index 1% high and 3% (34 cases); dielectric constant κ 3% low and 37% (76 cases); Tauc gap 13% low and 23% (31 cases, and 1 with no value). Over amorphous materials of all sorts, they were 1% high and 2% for 50 bond lengths, and 1% high and 13% for 53 coordination numbers. No formation energy or thermal conductivity was compared.", "properties": {"density": {"bar": "met", "least_change_taken_as_resolved": "12%"}, "Young's modulus": {"bar": "missed, with an error in a change of 21% (23% among films), against a bar of 11% and 64% for predicting no change", "least_change_taken_as_resolved": "26%"}, "refractive index": {"bar": "missed, with an error in a change of 4.1% among films, against a bar of 3.5% and 19% for predicting no change", "least_change_taken_as_resolved": "7%"}, "dielectric constant κ": {"bar": "missed, with an error in a change of 37% (45% among films), against a bar of 15% and 90% for predicting no change", "least_change_taken_as_resolved": "45%"}, "Tauc gap": {"bar": "missed, with an error in a change of 23%, against a bar of 9% and 39% for predicting no change", "least_change_taken_as_resolved": "26%"}, "mean bond length": {"bar": "missed, with an error in a change of 2.7% among films, against a bar of 2% and 22% for predicting no change", "least_change_taken_as_resolved": "4%"}, "mean coordination number": {"bar": "missed, with an error in a change of 13% (15% among films), against a bar of 10% and 69% for predicting no change", "least_change_taken_as_resolved": "17%"}}}, "density_g_per_cm3": {"mean": 2.847, "standard_error": 0.065, "cells": 6}, "youngs_modulus_gpa": {"mean": 138.924, "standard_error": 8.523, "cells": 6}, "refractive_index": {"mean": 1.715, "standard_error": 0.016, "cells": 4}, "static_dielectric_constant": {"mean": 7.73, "standard_error": 0.46, "cells": 4}, "tauc_gap_ev": {"mean": 5.535, "standard_error": 0.091, "cells": 4}, "mean_coordination": {"mean": 4.184, "standard_error": 0.041, "cells": 6}, "mean_bond_length_angstrom": {"mean": 1.75, "standard_error": 0.003, "cells": 6}, "formation_energy_ev_per_atom": {"mean": -2.569, "standard_error": 0.009, "cells": 6}, "reuss_lower_bound_on_youngs_modulus_gpa": 130.405, "neighbours": {"Al": {"N": {"number": 1.064, "median_distance_angstrom": 1.876}, "O": {"number": 3.272, "median_distance_angstrom": 1.806}}, "N": {"Al": {"number": 1.494, "median_distance_angstrom": 1.876}, "Si": {"number": 1.764, "median_distance_angstrom": 1.719}}, "O": {"Al": {"number": 1.45, "median_distance_angstrom": 1.806}, "Si": {"number": 1.067, "median_distance_angstrom": 1.633}}, "Si": {"N": {"number": 1.377, "median_distance_angstrom": 1.719}, "O": {"number": 2.64, "median_distance_angstrom": 1.633}}}, "spectrum": {"note": "Near and below the gap it includes the defect states that so fast a quench leaves.", "photon_energy_ev": [4.5, 5.0, 5.5, 6.0, 6.5, 7.0, 7.5, 8.0, 8.5], "epsilon_2": [0.001, 0.01, 0.04, 0.098, 0.221, 0.436, 0.681, 1.01, 1.367]}, "notes_on_the_results": {"remarks": ["HSE06's highest filled and lowest empty levels at Γ, which may be a defect's, lie 4.68, 4.35, 4.61, 4.64 eV apart in the cells. It puts the six levels on each side of the gap 1.00 eV further apart, on average, than r²SCAN does.", "Tauc's line is fitted to the cells' mean r²SCAN spectrum of independent electrons, raised by that much, where α is 30,000 to 200,000 cm⁻¹. α first reaches 10,000 cm⁻¹ at 5.90 eV and 100,000 cm⁻¹ at 7.30 eV.", "The cells' own indices are 1.747, 1.679, 1.695, 1.736, and those cells' mean density is 2.919 g/cm³."]}, "run_times": ["melt and quench on the learned potential PET-MAD-S 1.6 (with VASP's single points, to correct its pressure), 6 runs (100 to 102 atoms): 5,727 to 10,890 s each on 4 vCPUs (AMD EPYC).", "r²SCAN+rVV10 relaxation in VASP, 6 runs (100 to 102 atoms): 216 to 560 s each on 16 vCPUs (AMD EPYC, Intel Xeon).", "r²SCAN response to a field in VASP, 4 runs (100 to 102 atoms): 607 to 1,729 s each on 16 vCPUs (AMD EPYC, Intel Xeon).", "r²SCAN+rVV10 force constants in VASP, 4 runs (100 to 102 atoms): 378 to 461 s each on 16 vCPUs (AMD EPYC, Intel Xeon).", "r²SCAN+rVV10 elastic constants in VASP, 6 runs (100 to 102 atoms): 604 to 854 s each on 16 vCPUs (AMD EPYC, Intel Xeon).", "HSE06 levels in VASP, 4 runs (100 to 102 atoms): 104 to 137 s each on 16 vCPUs (AMD EPYC, Intel Xeon).", "r²SCAN optical spectrum in VASP, 4 runs (100 to 102 atoms): 315 to 532 s each on 16 vCPUs (AMD EPYC, Intel Xeon)."]}